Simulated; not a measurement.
{"film": "amorphous In–Ta oxide (In:Ta = 5:1)", "defect": "one H in an oxygen vacancy", "series": "Single H atoms in oxygen vacancies in amorphous In–Ta oxide (In:Ta = 5:1), from site to site", "method": "Plane-wave PAW DFT in our DFT code, at the one k-point (¼, ¼, ¼) and at the film's own fixed lattice. r²SCAN found the structures, with the middle of a smooth cutoff at 330 eV in the searches and then at 540 eV. HSE06, DD-PBE0 and HISS are single points at those structures, at 510 eV. DD-PBE0 has 1/ε∞ = 0.243 of exact exchange, by the film's calculated ε∞, and HISS is a double range-separated hybrid. An even number of electrons was relaxed without spin, and then tested for a lower magnetic state in r²SCAN, but in the hybrids' single points only at saddles with a narrow gap, and where Ta has about a fifth or more of r²SCAN's highest filled level. \"HSE06, relaxed\" is no single point, but has each structure converged again in HSE06. At each charge DFT relaxed starting structures about the site, and for a full shell that stayed there a learned potential proposed more. The lowest form at the site was taken, which needn't be the lowest in the cell. Where hops were searched, it then settled, step by step, into any lower minimum that it reaches with its electrons kept, either over less than 0.2 eV or, if that minimum is no hop away, by a way no higher than its lowest hop. Values are for the settled form unless they say otherwise. No search was made for single electrons on one or two Ta ions, which r²SCAN may not hold. Only forms with the H on metal were searched, and a hydroxyl beside trapped electrons may lie lower, as one did by 1.1 eV in r²SCAN in a cell of amorphous SnO₂. Further electrons count as the defect's if a metal within 4.2 Å of the H has a good share of them, so their trap may be a new bond beside it. Some starts at −1 moved metals, an O or the H by 1 to 3 Å to make room for one, and how fast such a form arises is unknown. The learned potential followed up only the first round of those starts, and only where that gave a new or lower form. A formation energy has the Fermi level at the conduction edge, counts O from ½O₂ and H from ½H₂ at rest, and has Kumagai and Oba's correction for a charge's images. A level (q/q′) is the Fermi level at which those charges tie. Levels are counted from the same method's conduction edge in the perfect cell, with its atoms at rest, so a negative one is in the gap and a positive one in the band. That edge is at Γ, from a 2×2×2 mesh. Electrons that spread over more than a quarter of the atoms are the band's, and give no value. Atoms' shares and charges, lengths and harmonic wavenumbers are r²SCAN's. A free energy adds the ideal gas and three modes for each atom that comes or goes, and no other change in the film's vibrations or edges. To see whether the glass itself had relaxed, each full shell's form was undone, with any missing O put back in the best of up to 25 holes. A form one hop away wasn't, and may include such a gain. It's the end of one of the lowest few hops, and others may end lower. A metal counts as bonded to O and to H within 2.65 and 2.45 Å for In and 2.6 and 2.3 Å for Ta. A bond to O is broken or made if it passes that by 0.15 Å on both sides. Coordinates are in Å from the O, the vacant site, the H or the middle of two H.", "film's_making": "The film is modelled by 6 cubic and periodic cells of 160 atoms, with no surface and no hydrogen of their own. They're fully oxidised (In at +3, Ta at +5), so no cation dopes them, and they have no carriers. A learned potential cooled each from a melt, at 30 K/ps from 1,900 to 700 K, at no pressure. Its cations began mixed at random, and cells so small can't show whether they would separate. r²SCAN relaxed the cells to zero pressure, though a cube keeps a shear stress, mostly of 1 to 2 GPa, and aged them: it put a vacancy (neutral, and +2) or a proton at each O, or a hydride beside each metal atom, relaxed, undid that and relaxed again, and kept forms that were over 0.04 eV lower with no O–O or metal–metal bond. A wider search can still find lower ones. A sputtered or ALD film isn't made so, and its structure may differ.", "known_errors": "A random sample of defects was repeated, across some tens of amorphous oxides of In or Sn with various other cations. At the same structures, 34 r²SCAN levels differed in VASP by 0.03 eV, and 70 formation energies by 0.05 (root mean squares; 2 and 4% of the gap). From each method's conduction edge, 136 levels lay on average 0.53 eV higher in r²SCAN than in the RPA with G₀W₀'s edge, and 0.38 higher in HSE06 (20 and 14% of G₀W₀'s gap). DD-PBE0's and HISS's differed from the RPA's by 2 and 4% of it (root mean squares), though their gaps are 19 and 23% wider. None of those was a one-electron level, or that of a hydroxyl's own search. The following tests are of the same methods in amorphous In–Ga–Zn oxides, and not in this film. At 34 sites r²SCAN's search was repeated with twice the effort and another seed. Of their 60 forms, 49 kept their energy within 0.05 eV. Seven came out lower, by up to 0.4 eV (about 30% of r²SCAN's gap), and four higher, by up to 0.75. Forms in five compositions were relaxed again in cells eight times as large, in r²SCAN at the lower cutoff and with no new search. Some bare vacancies then gave their electrons to the band, and fell by 0.4 to 1.5 eV (30% of r²SCAN's gap or more), so the small cell can hold forms that a film wouldn't. They were all three neutral ones whose filled level lay within 0.3 eV of the conduction edge, three of 13 from there to 0.7, and seven of nine at +1 within 0.6, but none of 13 deeper forms. With electrons kept at the defect, 39 levels moved by 0.05 eV (root mean square; 4% of that gap), and 81 formation energies by 0.06, but 20 others, in which more than five atoms move over 0.5 Å, by 0.18 (15%). Those tests were made before starts that rearrange the film were added at −1. With about twice the starts, that form's energy then stayed within 0.05 eV at 11 of 16 sites, fell at two, by up to 0.7 eV (about half of r²SCAN's gap), and rose at three, by up to 0.5. In cells eight times as large, 20 forms with two electrons trapped beside one H were relaxed again too. Five of the nine whose filled level lay over r²SCAN's conduction edge or within 0.3 eV of it gave them to the band, but none of 11 deeper ones. With their electrons kept, their levels moved by 0.05 eV (root mean square; 3% of r²SCAN's gap).", "lab_check": "Nothing that this method gives for defects in this film has been checked against measurements. Against six measured amorphous oxides with Sn or Mg, HSE06's gaps were on average 31% too narrow, and HISS's and DD-PBE0's 12 and 15% off (root mean squares). What follows is of the same method in oxides of In, Ga and Zn alone. We found no measured thermodynamic level or formation energy of this defect in an amorphous film, so those and their trends with composition are unchecked. In crystalline ZnO, r²SCAN makes H on an O site a shallow donor, as is observed. Five of hydrogen's harmonic wavenumbers in crystalline ZnO and In₂O₃ were 5.3% from measured ones in r²SCAN (root mean square, with the stretches' anharmonicity taken out), which just misses our bar of 5%. This defect's two were 8% low and 5% high. HSE06's gap of amorphous InGaZnO₄ is 21% under measured ones, and DD-PBE0's and HISS's are 8 to 9% over.", "cell": {"atoms": "In50 Ta10 O100", "side_Å": 12.8, "film's_density_g/cm³": 7.25}, "site": "cell 4, site 99 (In3Ta), an O that was chosen at random, apart from its cell's others", "that_O_in_the_perfect_film": {"its_metals_(and_how_many_O_each_has)": "Ta at 2.15 Å (6 O), In at 2.17 Å (6 O), In at 2.18 Å (5 O), In at 2.22 Å (5 O)", "Bader_charge_e": -1.29, "electron's_potential_energy_over_the_mean_at_O_eV": -0.37, "atoms_within_3.5_Å_xyz": "O 0.00 0.00 0.00; Ta 2.13 0.24 -0.17; In -0.92 -1.37 -1.41; In -1.03 1.89 -0.37; In -0.12 -0.64 2.13; O 1.89 -1.08 1.30; O 1.49 1.47 -1.56; O 1.64 1.84 1.22; O -1.74 0.95 -2.03; O -1.01 2.05 1.71; O -0.68 -2.48 1.34; O -2.73 -1.07 -0.41; O 0.72 -2.98 -1.15; O 0.20 -0.83 -3.22; O 2.89 -0.95 -1.46"}, "cell's_gap_eV": {"r²SCAN": 1.68, "HSE06": 2.68, "DD-PBE0": 3.33, "HISS": 3.62, "HSE06, relaxed": 2.74}, "calculated_static_permittivity_in_the_correction": 18.8, "charges": [{"charge": "+1", "starting_structures": "28", "hydrogen_is": "H on metal", "hydrogen": [{"nearest_O_Å": 2.41, "its_metals": "In at 1.79 Å (5 O)", "Bader_charge_e": -0.48}], "from_the_chosen_site_Å": 0.53, "film's_change": {"furthest_move": "O by 0.69 Å", "move_over_0.5_Å": "1 O", "bonds_broken": "1 In–O", "bonds_made": "2 In–O"}, "atoms_within_3.5_Å_xyz": "H 0.00 0.00 0.00; In -0.99 -1.06 -1.06; Ta 2.22 0.64 0.24; O 1.68 -0.59 1.62; O 1.23 1.90 -0.85; In -1.01 2.34 -0.11; In -0.21 -0.18 2.61; O -1.78 1.32 -1.65; O -0.65 1.93 1.88; O -0.75 -2.02 1.79; O -2.78 -0.67 -0.01; O 0.68 -2.68 -0.76; O 0.12 -0.52 -2.92; O 2.80 -0.56 -1.15; O 1.96 2.17 1.71; In 1.42 -2.87 1.29", "H's_wavenumbers_cm⁻¹": [1585, 843, 641], "formation_energy_eV": {"r²SCAN": 3.58, "HSE06": 3.49, "DD-PBE0": 3.79, "HISS": 4.1, "HSE06, relaxed": 3.49}, "of_which_the_images'_correction_in_r²SCAN_eV": 0.06, "to_add_for_a_free_energy_eV": {"for its O, against 0.2 bar of O₂": {"100 °C": -0.4}, "for its H, against 0.05 bar of H₂": {"100 °C": 0.31, "250 °C": 0.43}, "note": "Those two gases can't be in equilibrium together. In H₂, water sets a far lower potential for O, which wasn't calculated."}}, {"charge": "0", "starting_structures": "8, of which 6 gave electrons to the conduction band and 1 trapped their charge elsewhere in the film", "hydrogen_is": "H on metal", "hydrogen": [{"nearest_O_Å": 2.475, "its_metals": "In at 1.86 Å (5 O), Ta at 2.07 Å (5 O)", "Bader_charge_e": -0.51}], "trapped_electrons": {"of_the_highest_filled_level": "In with 4 O has 22% (and gains 0.38 e), In with 4 O has 16% (and gains 0.26 e)", "closest_of_those_metals": "In–In at 3.02 Å, against 3.67 in the perfect film"}, "from_the_chosen_site_Å": 0.71, "film's_change": {"furthest_move": "In by 1.92 Å", "move_over_0.5_Å": "4 In, 3 O and 1 Ta", "bonds_broken": "9 In–O", "bonds_made": "5 In–O and 1 Ta–O"}, "trapped_electrons'_Kohn–Sham_level_eV": {"r²SCAN": -0.26, "HSE06": -0.81, "DD-PBE0": -1.44, "HISS": -1.4, "HSE06, relaxed": -0.82}, "formation_energy_eV": {"r²SCAN": 5.34, "HSE06": 5.11, "DD-PBE0": 5.12, "HISS": 5.47, "HSE06, relaxed": 5.1}}, {"charge": "−1", "starting_structures": "68, of which 43 gave electrons to the conduction band, 3 went to another place or bonding and 2 trapped their charge elsewhere in the film", "hydrogen_is": "H on metal", "hydrogen": [{"nearest_O_Å": 2.548, "its_metals": "In at 1.90 Å (4 O), In at 2.02 Å (5 O)", "Bader_charge_e": -0.49}], "trapped_electrons": {"of_the_highest_filled_level": "In with 4 O has 24% (and gains 0.69 e), In with 5 O has 14% (and gains 0.41 e)", "closest_of_those_metals": "In–In at 2.81 Å, against 3.29 in the perfect film"}, "from_the_chosen_site_Å": 0.65, "film's_change": {"furthest_move": "O by 1.46 Å", "move_over_0.5_Å": "3 O", "bonds_broken": "6 In–O", "bonds_made": "3 In–O and 1 Ta–O"}, "atoms_within_3.5_Å_xyz": "H 0.00 0.00 0.00; In 0.33 -0.81 1.69; In -0.57 1.76 -0.79; O -0.61 2.13 1.25; O 1.25 -1.68 -1.48; In -0.68 -1.25 -2.17; O 2.05 1.36 0.93; O 1.63 1.17 -1.72; Ta 2.58 -0.15 -0.69; O -2.31 -1.15 -0.91; O -0.40 -2.59 0.87; O 2.31 -1.36 0.85; O -1.21 0.83 -2.49; O -1.36 -0.16 2.74; O -2.84 1.75 -0.39; In -2.62 1.25 1.70", "H's_wavenumbers_cm⁻¹": [1359, 944, 695], "trapped_electrons'_Kohn–Sham_level_eV": {"r²SCAN": -0.62, "HSE06": -1.18, "DD-PBE0": -1.81, "HISS": -1.7, "HSE06, relaxed": -1.31}, "formation_energy_eV": {"r²SCAN": 5.1, "HSE06": 4.56, "DD-PBE0": 4.27, "HISS": 4.52, "HSE06, relaxed": 4.49}, "of_which_the_images'_correction_in_r²SCAN_eV": 0.06, "to_add_for_a_free_energy_eV": {"for its O, against 0.2 bar of O₂": {"100 °C": -0.4}, "for its H, against 0.05 bar of H₂": {"100 °C": 0.3}, "note": "Those two gases can't be in equilibrium together. In H₂, water sets a far lower potential for O, which wasn't calculated."}}], "level_(+1/−1)_from_the_conduction_edge_eV": {"r²SCAN": 0.76, "HSE06": 0.54, "DD-PBE0": 0.24, "HISS": 0.21, "HSE06, relaxed": 0.5}, "stable_charge_at_the_conduction_edge,_before_any_hop": {"r²SCAN": "+1", "HSE06": "+1", "DD-PBE0": "+1", "HISS": "+1", "HSE06, relaxed": "+1"}, "those_methods_agree_on_it": true, "formation_energy_of_this_site's_vacancy_with_no_H,_before_any_settling_elsewhere,_by_charge_eV": {"+2": {"r²SCAN": 3.72, "HSE06": 3.77, "DD-PBE0": 4.38, "HISS": 4.82, "HSE06, relaxed": 3.81}, "0": {"r²SCAN": 4.39, "HSE06": 4.02, "DD-PBE0": 4.03, "HISS": 4.35, "HSE06, relaxed": 4.01}}, "energy_of_filling_it_from_H₂,_for_each_H,_with_electrons_at_the_conduction_edge_eV": {"from charge 0 to +1": {"r²SCAN": -0.81, "HSE06": -0.53, "DD-PBE0": -0.24, "HISS": -0.25, "HSE06, relaxed": -0.52}, "from charge +2 to +1": {"r²SCAN": -0.14, "HSE06": -0.28, "DD-PBE0": -0.58, "HISS": -0.72, "HSE06, relaxed": -0.32}}, "notes": ["At charge 0, in r²SCAN, the highest filled level lies over the conduction edge or within 0.6 eV of it, so in a larger cell the band may take its electrons.", "At charge −1, a start in which the vacancy or its H went to another place or bonding lay 0.1 eV lower in the search."], "note_on_the_runs": "A run of rough relaxations has up to four, with the time of all and the steps of the longest.", "run_times": ["rough r²SCAN relaxations of a search, in our DFT code, 37 runs (160 atoms): 116 to 1,324 s each on 4 vCPUs (AMD EPYC, AMD EPYC 9755, Intel Xeon).", "relaxations with a learned potential, and not DFT, 2 runs (160 atoms): 6 to 9 s each on one shared H100.", "r²SCAN relaxation and single point, in our DFT code, 4 runs (160 atoms): 306 to 2,526 s each on 8 vCPUs (AMD EPYC, Intel Xeon).", "single points in HSE06, DD-PBE0, HISS, with the search for lower states, in our DFT code, 3 runs (160 atoms): 43 to 99 s each on one H100.", "HSE06 relaxation and single point, in our DFT code, 3 runs (160 atoms): 29 to 36 s each on one H100.", "r²SCAN force constants by finite differences, in our DFT code, 3 runs (160 atoms): 220 to 741 s each on 8 vCPUs (AMD EPYC, Intel Xeon).", "single points in HSE06, DD-PBE0, HISS, with the search for lower states, in our DFT code (160 atoms): 8,554 s on 16 vCPUs (AMD EPYC).", "HSE06 relaxation and single point, in our DFT code (160 atoms): 3,921 s on 16 vCPUs (Intel Xeon).", "the molecule O₂ in each method, in our DFT code (2 atoms): 53 s on one H200.", "the molecule H₂ in each method, in our DFT code (2 atoms): 69 s on one H200.", "single points in r²SCAN, HSE06, DD-PBE0, HISS, with the search for lower states, in our DFT code (160 atoms): 166 s on one H100.", "single points in HSE06, with the search for lower states, in our DFT code (160 atoms): 59 s on one H100."]}